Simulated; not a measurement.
{"material": "amorphous C₃₉H₃₄Si₂₇ at 1.795 g/cm³", "family": "covalent amorphous films", "design": {"base": "Si", "second": "C", "second_percent": 39, "third": "H", "third_percent": 34, "fourth": null, "fourth_percent": 0, "packing": 77}, "nominal_atomic_percent": {"C": 39.0, "H": 34.0, "Si": 27.0}, "method": "One cell of this glass, which learned potentials quenched from the melt and DFT then relaxed. One cell's values scatter about the glass's. Springs hindered gas molecules from forming while it was hot, and where there is Si they also hinder any O from bonding to C or H. The density is an input. So fast a quench leaves far more dangling bonds than a real film has, and the composition may really crystallise or unmix. VASP then calculated the cells in r²SCAN+rVV10 at one k-point, without spin. A cell counts as relaxed if no force is over 0.15 eV/Å. A learned potential proposes how the ions follow a strain or a field, and directions in which it slides are pinned. That can leave one cell's modulus a fifth too high. The moduli are Voigt's averages, an upper bound. Neighbours are counted within 0.4 Å of the sum of their covalent radii but not across four-membered rings, and their means are over the atoms other than hydrogen. The mean bond length averages each kind of bond's median, and leaves out bonds to hydrogen. The formation energy is from the elements' crystals and molecules, whose runs had their own cutoff and k-meshes, with no correction. The electrons' responses are plain r²SCAN's. The spectrum is of independent electrons on a finer mesh, with the empty bands raised by HSE06's shift. The index is at 633 nm, from ε∞ in a finite field, with that spectrum's dispersion. A defect's absorption can pull a cell's index below √ε∞.", "check_against_measurements": {"summary": "Against measurements on deposited films, at their measured densities, this method's mean error, and its root-mean-square error in a change, were: Young's modulus 15% high and 31% (9 cases, and 4 with no value); index 31% high and 76% (10 cases, and 7 with no value); dielectric constant κ 4% low and 23% (13 cases, and 1 with no value). Over amorphous materials of all sorts, they were 1% high and 2% for 50 bond lengths, and 1% high and 13% for 53 coordination numbers. The index did no better than predicting no change. No formation energy or thermal conductivity was compared.", "properties": {"Young's modulus": {"bar": "missed, with an error in a change of 31%, against a bar of 22% and 143% for predicting no change", "least_change_taken_as_resolved": "37%"}, "dielectric constant κ": {"bar": "missed, with an error in a change of 23%, against a bar of 15% and 40% for predicting no change", "least_change_taken_as_resolved": "27%"}, "mean bond length": {"bar": "missed, with an error in a change of 2.7% among films, against a bar of 2% and 22% for predicting no change", "least_change_taken_as_resolved": "4%"}, "mean coordination number": {"bar": "missed, with an error in a change of 13% (15% among films), against a bar of 10% and 69% for predicting no change", "least_change_taken_as_resolved": "17%"}}, "failed": {"refractive index": "an error in a change of 76%, against a bar of 3.5% and 18% for predicting no change"}}, "atoms_in_the_cell": {"C": 51, "H": 44, "Si": 35}, "density_g_per_cm3": 1.795, "youngs_modulus_gpa": 95.053, "mean_coordination": 3.93, "mean_bond_length_angstrom": 1.884, "formation_energy_ev_per_atom": 0.049, "pressure_gpa": -4.542, "static_dielectric_constant": 6.364, "refractive_index": 2.081, "bulk_modulus_gpa": 45.028, "shear_modulus_gpa": 41.393, "electronic_dielectric_constant": 4.6, "hse06_gap_between_levels_at_gamma_ev": 0.82, "failures": [], "structure_from_the_learned_potential": {"cubic_cell_side_angstrom": 11.49, "positions_angstrom": {"C": [[9.648, 4.412, 2.434], [4.022, 3.434, 3.022], [2.549, 4.96, 7.929], [8.628, 9.232, 8.344], [8.178, 6.231, 5.452], [0.537, 4.993, 6.216], [7.549, 3.438, 4.314], [3.235, 8.105, 10.667], [1.52, 3.433, 1.157], [8.659, 5.604, 11.068], [3.099, 1.366, 6.024], [1.506, 2.605, 4.078], [3.089, 0.174, 6.969], [9.029, 4.085, 6.921], [8.788, 0.678, 6.634], [3.837, 5.815, 0.93], [10.162, 1.344, 3.477], [5.091, 7.299, 3.314], [7.813, 11.319, 5.787], [8.933, 8.975, 5.095], [8.089, 10.572, 2.396], [10.523, 7.384, 7.223], [11.394, 2.139, 6.287], [2.055, 5.542, 3.612], [7.959, 7.782, 8.584], [10.964, 7.354, 4.143], [2.065, 8.249, 2.523], [4.44, 4.036, 4.413], [11.072, 6.821, 0.93], [1.927, 6.421, 8.316], [10.362, 0.059, 4.283], [4.14, 1.89, 3.033], [6.632, 5.951, 5.632], [5.215, 6.551, 8.768], [1.987, 4.465, 6.512], [6.044, 8.762, 6.51], [3.794, 6.785, 5.913], [7.537, 2.123, 1.407], [6.244, 7.373, 0.188], [8.307, 4.892, 7.942], [6.508, 4.969, 2.354], [10.759, 9.289, 1.603], [10.361, 4.377, 3.898], [0.183, 8.808, 9.787], [11.046, 4.684, 8.826], [8.361, 7.338, 2.366], [11.223, 10.079, 6.761], [8.813, 8.726, 11.219], [6.192, 9.763, 9.551], [10.276, 1.152, 1.941], [8.624, 0.15, 10.824]], "H": [[2.334, 9.044, 1.822], [10.467, 2.094, 1.431], [0.251, 6.091, 0.463], [8.156, 1.011, 10.336], [7.788, 4.943, 11.182], [0.554, 9.832, 9.961], [4.578, 3.222, 5.13], [8.613, 0.536, 7.705], [11.141, 0.534, 1.71], [7.476, 2.507, 0.383], [1.123, 2.42, 1.179], [4.048, 1.891, 6.161], [3.659, 9.102, 10.536], [2.734, 8.111, 0.144], [0.717, 4.09, 0.828], [0.819, 10.065, 6.884], [2.344, 11.323, 3.786], [5.087, 3.419, 0.477], [3.998, 1.473, 2.028], [7.411, 2.478, 4.806], [11.038, 10.317, 1.784], [10.26, 3.813, 1.757], [5.476, 9.805, 10.37], [11.197, 10.966, 3.884], [5.334, 9.597, 6.451], [2.197, 8.714, 3.51], [2.881, 5.412, 0.576], [2.117, 11.189, 7.021], [5.652, 3.998, 7.525], [3.352, 0.47, 7.986], [5.123, 1.546, 3.378], [8.628, 1.751, 6.474], [2.387, 8.994, 8.328], [6.107, 8.456, 0.321], [6.508, 1.833, 1.637], [3.028, 7.555, 5.756], [3.806, 10.898, 6.668], [6.83, 0.298, 5.686], [5.957, 10.636, 8.925], [2.276, 3.456, 0.375], [6.996, 10.47, 2.411], [9.144, 1.701, 3.691], [2.547, 4.227, 8.734], [9.687, 0.208, 10.546]], "Si": [[7.861, 7.283, 10.598], [8.745, 10.623, 4.23], [7.782, 9.565, 6.479], [8.06, 9.995, 10.025], [3.698, 6.361, 7.704], [10.518, 8.983, 8.207], [8.86, 4.47, 5.147], [4.895, 4.37, 1.607], [5.423, 7.351, 5.196], [7.87, 3.643, 2.502], [1.71, 2.646, 5.999], [10.79, 3.732, 7.217], [3.36, 6.836, 2.605], [8.958, 7.378, 4.162], [0.246, 5.645, 4.443], [9.444, 5.006, 9.444], [11.179, 2.669, 4.329], [10.668, 8.514, 5.671], [2.19, 3.832, 2.877], [1.916, 7.964, 9.31], [4.622, 6.815, 10.915], [6.403, 5.276, 7.563], [6.168, 4.7, 4.251], [0.241, 6.051, 7.703], [0.193, 7.889, 2.42], [8.864, 9.022, 1.607], [8.799, 6.644, 7.259], [10.591, 0.365, 6.151], [2.758, 1.215, 4.153], [8.603, 0.556, 1.264], [9.45, 6.005, 1.369], [6.496, 6.827, 2.092], [6.139, 8.189, 8.356], [10.704, 8.423, 11.398], [3.111, 5.223, 5.117]]}}, "structure_relaxed_by_dft": {"cubic_cell_side_angstrom": 11.49, "positions_angstrom": {"C": [[9.642, 4.418, 2.424], [4.015, 3.41, 3.018], [2.551, 4.95, 7.932], [8.639, 9.215, 8.324], [8.186, 6.24, 5.443], [0.544, 5.041, 6.195], [7.541, 3.424, 4.301], [3.223, 8.116, 10.707], [1.543, 3.394, 1.157], [8.671, 5.589, 11.087], [3.016, 1.306, 6.038], [1.485, 2.608, 4.089], [2.942, 0.107, 6.996], [9.008, 4.22, 6.898], [8.772, 0.706, 6.617], [3.845, 5.812, 0.933], [10.143, 1.365, 3.468], [5.11, 7.309, 3.316], [7.807, 11.325, 5.776], [8.927, 8.971, 5.093], [8.106, 10.571, 2.389], [10.551, 7.409, 7.208], [11.347, 2.197, 6.295], [2.069, 5.542, 3.601], [7.979, 7.754, 8.584], [10.979, 7.384, 4.136], [2.083, 8.248, 2.547], [4.435, 4.016, 4.425], [11.089, 6.831, 0.931], [1.957, 6.436, 8.327], [10.377, 0.076, 4.286], [4.117, 1.859, 3.038], [6.647, 5.954, 5.636], [5.217, 6.555, 8.77], [1.987, 4.466, 6.525], [6.049, 8.764, 6.513], [3.812, 6.775, 5.905], [7.546, 2.112, 1.383], [6.255, 7.375, 0.191], [8.252, 4.849, 7.962], [6.505, 4.968, 2.362], [10.766, 9.304, 1.587], [10.369, 4.407, 3.885], [0.192, 8.809, 9.782], [11.051, 4.744, 8.815], [8.375, 7.336, 2.359], [11.231, 10.103, 6.75], [8.823, 8.706, 11.205], [6.206, 9.743, 9.541], [10.294, 1.162, 1.933], [8.65, 0.126, 10.819]], "H": [[2.358, 9.091, 1.899], [10.483, 2.106, 1.416], [0.248, 6.07, 0.482], [8.222, 1.005, 10.318], [7.794, 4.925, 11.202], [0.554, 9.841, 9.968], [4.564, 3.199, 5.144], [8.585, 0.599, 7.696], [11.179, 0.557, 1.725], [7.49, 2.5, 0.353], [1.183, 2.361, 1.179], [3.985, 1.799, 6.173], [3.625, 9.132, 10.617], [2.702, 8.078, 0.176], [0.719, 4.018, 0.801], [0.832, 10.099, 6.865], [2.278, 11.31, 3.744], [5.123, 3.434, 0.456], [3.976, 1.442, 2.03], [7.404, 2.476, 4.821], [11.007, 10.338, 1.784], [10.244, 3.81, 1.738], [5.467, 9.771, 10.344], [11.234, 11.001, 3.9], [5.344, 9.612, 6.464], [2.199, 8.653, 3.569], [2.883, 5.409, 0.586], [2.011, 0.087, 7.568], [5.642, 4.013, 7.497], [3.754, 0.139, 7.729], [5.103, 1.51, 3.382], [8.627, 1.773, 6.399], [2.396, 9.021, 8.345], [6.15, 8.467, 0.302], [6.51, 1.819, 1.606], [3.054, 7.56, 5.744], [3.022, 10.635, 6.477], [6.812, 0.284, 5.671], [5.989, 10.624, 8.913], [2.326, 3.44, 0.395], [7.008, 10.46, 2.399], [9.104, 1.684, 3.667], [2.568, 4.215, 8.735], [9.727, 0.149, 10.563]], "Si": [[7.859, 7.261, 10.623], [8.76, 10.627, 4.221], [7.787, 9.565, 6.477], [8.076, 9.972, 10.016], [3.698, 6.364, 7.7], [10.543, 8.999, 8.202], [8.849, 4.472, 5.081], [4.896, 4.357, 1.61], [5.436, 7.377, 5.191], [7.861, 3.63, 2.48], [1.697, 2.665, 5.996], [10.834, 3.828, 7.192], [3.37, 6.831, 2.604], [8.984, 7.39, 4.14], [0.269, 5.677, 4.411], [9.454, 5.01, 9.478], [11.157, 2.69, 4.324], [10.676, 8.543, 5.657], [2.188, 3.821, 2.879], [1.935, 7.988, 9.332], [4.615, 6.832, 10.942], [6.376, 5.309, 7.553], [6.154, 4.697, 4.254], [0.283, 6.102, 7.694], [0.206, 7.914, 2.412], [8.867, 9.016, 1.595], [8.844, 6.672, 7.237], [10.588, 0.385, 6.156], [2.715, 1.19, 4.151], [8.627, 0.549, 1.256], [9.46, 6.017, 1.377], [6.512, 6.832, 2.096], [6.15, 8.18, 8.352], [10.715, 8.429, 11.394], [3.113, 5.211, 5.113]]}}, "run_times": ["melt and quenches on learned NEPs in LAMMPS, and an anneal on PET-MAD-S 1.6, 6 runs (129 to 130 atoms): 3,461 to 10,067 s each on 4 vCPUs (AMD EPYC, Intel Xeon).", "r²SCAN+rVV10 relaxation in VASP, 6 runs (129 to 130 atoms): 638 to 1,032 s each on 16 vCPUs (AMD EPYC, Intel Xeon).", "r²SCAN response to a field in VASP, 3 runs (129 to 130 atoms): 870 to 2,394 s each on 16 vCPUs (AMD EPYC, Intel Xeon).", "r²SCAN response to a field in VASP (again, by damped steps, as the Born charges had missed their sum rule), 3 runs (129 to 130 atoms): 2,387 to 9,871 s each on 16 vCPUs (AMD EPYC).", "r²SCAN+rVV10 force constants in VASP, 3 runs (129 to 130 atoms): 828 to 962 s each on 16 vCPUs (AMD EPYC).", "r²SCAN+rVV10 elastic constants in VASP, 6 runs (129 to 130 atoms): 1,174 to 1,395 s each on 16 vCPUs (AMD EPYC).", "HSE06 levels in VASP, 4 runs (129 to 130 atoms): 115 to 771 s each on 16 vCPUs (AMD EPYC, Intel Xeon).", "r²SCAN optical spectrum in VASP, 4 runs (129 to 130 atoms): 459 to 1,254 s each on 16 vCPUs (AMD EPYC).", "r²SCAN response to a field in VASP, with no result: 132 s on 16 vCPUs (AMD EPYC)."]}